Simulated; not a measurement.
{"formula": "SbO2", "space_group": "Pna2_1", "property": "an error bar on a formation energy", "method": {"name": "BEEF-vdW's ensemble, starting from the crystal as relaxed in r²SCAN", "program": "VASP 6.6.1", "settings": {"compare": "elements"}, "run_in": "BEEF-vdW", "as_run": ["Energies in BEEF-vdW, by VASP. Each spread is one standard deviation over its ensemble of functionals, with the structures and densities held.", "The crystal was relaxed again in BEEF-vdW, and its volume grew by 5.7%."], "by_quantity": ["formation energy: BEEF-vdW, with its ensemble's spread"], "in_general": "The crystal, its elements and competing phases are relaxed in BEEF-vdW, which has an ensemble of variants (Wellendorff et al., 2012). All variants are GGAs with the same dispersion, so their spread misses shared errors. Of our 124 nonmagnetic compounds, 65% had a measured enthalpy within one spread. BEEF-vdW's formation enthalpies averaged 0.18 eV per atom too shallow for insulators, 0.12 for carbides, nitrides and borides, and about right for intermetallics. VASP gives the energies, their parts, forces and stresses, and ASE makes the ensemble's members from the parts. Our own scripts step the structures to their minima, take differences between phases, and work out the members' spread and shares.", "caveats": ["This is the usual orthorhombic Sb₂O₄. An early report has it as cubic."]}, "notes": ["Energies in BEEF-vdW, by VASP. Each spread is one standard deviation over its ensemble of functionals, with the structures and densities held.", "It wasn't set against any competing phase."], "structure": {"cell": {"a": 5.458, "b": 4.839, "c": 11.852}, "sites": [["Sb", "4a", 0.0228, 0.0378, 0], ["Sb", "4a", 0.1303, 0.5011, 0.2485], ["O", "4a", 0.0772, 0.8011, 0.8051], ["O", "4a", 0.1502, 0.6658, 0.4064], ["O", "4a", 0.1537, 0.2976, 0.6925], ["O", "4a", 0.1811, 0.34, 0.0942]], "relaxed_in": "r²SCAN", "starting_structure": "a measured one from the Crystallography Open Database"}, "values": {"formation_energy_in_BEEF-vdW_in_eV_per_atom": -1.318, "spread_of_the_formation_energy_over_BEEF-vdW's_ensemble_in_eV_per_atom": 0.174}, "notes_on_the_results": {"notes": ["The crystal was relaxed again in BEEF-vdW, and its volume grew by 5.7%.", "Formation energy: −1.318 eV per atom, with a spread of 0.174, from rhombohedral Sb (space group R-3m) and O₂ molecules."], "on_the_method": {"uncertainty_of_the_calculation": {"formation energy": "0.17 eV per atom"}}}, "run_times": {"this_calculation": ["VASP, BEEF-vdW single point, 2 runs (24 atoms): 45 s (18 k-points, light settings) and 2.9 min (60 k-points) on 32 vCPUs.", "The learned potential PET-OMat, finite-difference Hessian to precondition DFT's relaxation, 2 runs (24 atoms): 9 to 11 s each on 4 vCPUs (Intel Xeon).", "VASP, BEEF-vdW relaxation, 2 runs (24 atoms, 18 k-points): 9.3 min (7 steps) and 10 min (10 steps) on 32 vCPUs.", "VASP, BEEF-vdW single point with its error ensemble (24 atoms, 60 k-points): 2.7 min on 32 vCPUs (AMD EPYC).", "VASP, BEEF-vdW single point with its error ensemble, 2 runs (2 atoms): 79 s (12×12×12 k-mesh) and 4.4 min (1 k-point, spin-polarised) on 16 vCPUs (AMD EPYC).", "Together these used 15 vCPU-hours."]}}